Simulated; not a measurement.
{"formula": "Ba2CoO4", "space_group": "Pnma", "property": "orbital make-up of the electronic states", "method": {"name": "r²SCAN+U (U = 2.3 eV on Co), with Löwdin's projections of the states", "program": "our DFT code", "known_error": "In our tests on eleven compounds of Cr to Ni, VASP's U, which acts on other orbitals than our DFT code's, gave the d states 1 to 9 points more of the valence edge, in one made the lowest empty state another band's, and moved the d states' centre up by up to 0.4 eV and the anion's p down by up to 0.6 in the five where those were compared, while another choice of orbitals often changes a share by 10 to 60% of itself."}, "notes": ["Our DFT code projects the states on free atoms' orbitals, made orthogonal by Löwdin's method, and our own script averages over energy, so counts and shares are approximate.", "A shell's centre is the mean energy of the middle 80% of its filled states, over all its element's atoms, and its marks are the means around their 10% and 90% points. Its count includes its share of the bonds, so a formally empty shell has one too.", "What a shell has below the lowest energy that is counted, as in the 2s bands of N, O and F, is left out, so its count can be short.", "Energies are from the valence-band top, and states are counted down to −12 eV, or −17 for Ba 5p. A shell may have gaps between its marks, so its centre is a mean and needn't be a level. Weight in a distant band can pull a mark far out, and the centre too.", "The U lowers the filled states of the shell that it acts on and raises the empty ones, so these figures depend on its size.", "The shares of the highest filled and the lowest empty state are means over any states that are degenerate with them. Those within 0.3 eV can differ, since a flatter band nearby can outweigh that state.", "The rest of the states lies in shells that aren't named, such as most elements' outer s, or in no orbital, as between the atoms. Most metals' empty p shells aren't projected on, so their neighbours' counts and shares take in part of that weight.", "The empty d shell of Ba is projected on for the shares, and not for the counts.", "The d shell of Ba is wide enough to take in part of the neighbours' states, so its weight in the filled states can be too high.", "These states are calculated without spin–orbit coupling, which would split Ba 5p.", "The remaining notes are on the crystal's structure and ground state.", "In our tests on oxides, the gap in r²SCAN with a U missed measured ones by 0.5 eV on average, and was about as often too wide as too narrow.", "r²SCAN+U can choose the wrong magnetic order, or give one to a crystal that really has none."], "structure": {"cell": {"a": 7.633, "b": 5.878, "c": 10.494}, "sites": [["Ba", "4c", 0.0111, 0.25, 0.1905], ["Ba", "4c", 0.3514, 0.25, 0.9223], ["Co", "4c", 0.2761, 0.25, 0.5775], ["O", "4c", 0.0089, 0.25, 0.9162], ["O", "4c", 0.1912, 0.25, 0.4166], ["O", "8d", 0.1838, 0.0015, 0.6483]], "relaxed_in": "r²SCAN+U (U = 2.3 eV on Co)", "starting_structure": "a calculated one from the Materials Project"}, "values": {"filled_shells": {"Ba 5p": {"electrons_per_atom": 5.9, "centre_eV": -10.89, "lower_mark_eV": -11.4, "upper_mark_eV": -9.9}, "Co 3d": {"electrons_per_atom": 6.7, "centre_eV": -4.92, "lower_mark_eV": -6.4, "upper_mark_eV": -1.2}, "O 2p": {"electrons_per_atom": 5.2, "centre_eV": -1.88, "lower_mark_eV": -4.0, "upper_mark_eV": -0.4}}, "shares_within_0.3_eV_of_the_valence_band_top_percent": {"O 2p": 78, "Co 3d": 16, "Ba 5d": 2, "the rest": 3}, "shares_within_0.3_eV_of_the_conduction_band_bottom_percent": {"Co 3d": 67, "O 2p": 27, "Ba 5d": 4, "the rest": 2}, "shares_of_the_highest_filled_state_percent": {"O 2p": 80, "Co 3d": 16, "Ba 5d": 1, "the rest": 3}, "shares_of_the_lowest_empty_state_percent": {"Co 3d": 69, "O 2p": 24, "Ba 5d": 6, "the rest": 2}}, "ground_state": {"method": "r²SCAN+U", "program": "our DFT code", "energy_above_hull_meV_per_atom": 0, "magnetic_order": "antiferromagnetic"}, "notes_on_the_results": {"notes": ["The highest energy at which Ba 5p holds most of the states is −10.29 eV, and the next band begins 3.80 eV above that."]}, "run_times": {"this_property": ["Our DFT code, r²SCAN+U single point with density of states, 2 runs (56 atoms, 36 k-points, 240-point k-mesh for the density of states, spin-polarised): 6.1 to 7.5 min each on 16 vCPUs (AMD EPYC).", "Of these, the runs added for the analysis of the shells (methods run: r²SCAN+U) used 98 vCPU-minutes.", "Of these, the runs added for the analysis of the band edges (methods run: r²SCAN+U) used 2.0 vCPU-hours.", "A calculation may also rest on runs that weren't added for it."]}}